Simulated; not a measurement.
{"formula": "LaRuIn4", "space_group": "Pmma", "property": "electric field gradients and quadrupole couplings", "method": {"name": "r²SCAN", "program": "dft", "known_error": "In our tests on 74 crystals, 83 quadrupole couplings of various elements lay typically 10% from the measured ones, and within 25% four times in five, though small ones can be far off."}, "notes": ["The gradients are for atoms at rest. Vzz is the tensor's principal value of largest size. A coupling is the size of eQVzz/h, for the isotope's tabulated quadrupole moment Q (Stone, IAEA, INDC(NDS)-0833, 2021). A site's number counts its element's sites in the structure's order.", "Spin–orbit coupling is left out, which can move the gradients at and beside In. In our tests it moved some heavy elements' by next to nothing, and Bi's in Bi₂Se₃ by over half."], "caution": "Some of these results are doubtful; see the notes after them.", "values": {"sites": {"La": {"Vzz_1e21_V_per_m2": 7.21, "asymmetry": 0.91, "isotope": "139La", "quadrupole_coupling_size_MHz": 35.9, "highest_NQR_line_MHz": 7.01}, "Ru": {"Vzz_1e21_V_per_m2": null}, "In1": {"Vzz_1e21_V_per_m2": -26.3, "asymmetry": 0.03, "Vzz_axis": "towards a neighbouring Ru", "isotope": "115In", "quadrupole_coupling_size_MHz": 491, "highest_NQR_line_MHz": 81.9}, "In2": {"Vzz_1e21_V_per_m2": 9.7, "asymmetry": 0.32, "Vzz_axis": "along a", "isotope": "115In", "quadrupole_coupling_size_MHz": 181, "highest_NQR_line_MHz": 29.9}, "In3": {"Vzz_1e21_V_per_m2": 10.7, "asymmetry": 0.91, "Vzz_axis": "at 90° to its shortest bond (to Ru)", "isotope": "115In", "quadrupole_coupling_size_MHz": 200, "highest_NQR_line_MHz": 31.0}}}, "structure": {"cell": {"a": 8.51, "b": 4.439, "c": 7.486}, "sites": [["La", "2e", 0.25, 0, 0.3913], ["Ru", "2e", 0.25, 0, 0.7973], ["In", "2a", 0, 0, 0], ["In", "2f", 0.25, 0.5, 0.053], ["In", "4j", 0.0646, 0.5, 0.6882]], "relaxed_in": "r²SCAN", "starting_structure": "a calculated one from the Alexandria database"}, "ground_state": {"method": "r²SCAN", "program": "dft", "energy_above_hull_meV_per_atom": 0, "magnetic_order": "none"}, "notes_on_the_results": {"notes": ["In 10²¹ V/m², Vzz comes out as −0.19 (asymmetry 0.31) at Ru. That isn't given as a value, since it changes much with the k-points.", "By Löwdin's projections, In1's p orbital along the axis of Vzz holds 0.79 electrons, and the two across it 0.60 each on average; In2's p orbital along the axis of Vzz holds 0.61 electrons, and the two across it 0.72 each on average; In3's p orbital along the axis of Vzz holds 0.64 electrons, and the two across it 0.74 each on average. These counts move charge from anions to cations, so they compare only between sites with like neighbours, and to about 0.03 electron. In our tests an imbalance of under 0.2 electron followed the gradient poorly.", "At La, a coarser mesh of k-points may change the gradient by up to a quarter, or by 0.04 × 10²¹ V/m² where it is small.", "Where the asymmetry is near 1, Vzz's sign and axis say little."]}, "run_times": {"this_property": ["r²SCAN single point with electric field gradients, 2 runs (12 atoms): 14 s (320 k-points) and 23 s (672 k-points) on 16 vCPUs (AMD EPYC).", "r²SCAN single point (12 atoms, 320 k-points): 18 s on 16 vCPUs (AMD EPYC).", "Together these used 15 vCPU-minutes."]}}